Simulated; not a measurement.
{"formula": "Ca4Hf4O11", "space_group": "Pm", "property": "surface energy and band edges", "of": {"face": "(0 1 0)", "terminations": ["Ca2O, with 2 O at 1.58 Å beneath it as cut", "2 O, with 2 Hf at 0.40 Å, 2 O at 0.82 Å and Ca2O2 at 2.40 Å beneath it as cut"]}, "method": {"name": "r²SCAN on a slab, with HSE06 for the band edges that are marked so", "program": "dft", "known_error": "In our tests on ten faces, ionisation energies were on average 0.4 eV off in HSE06 and 0.8 in r²SCAN, and up to 1.1 and 1.7 too low (MgO), and seven faces' affinities 0.3 and 0.4 eV off on average, and up to 0.9 and 1.2; the surface energy is untested."}, "notes": ["The band edges are the crystal's own, and leave out the face's states in the gap, which either side may hold.", "The cut breaks 18.8 Ca–O (2.34 to 2.85 Å) and 3.1 Hf–O (2.07 Å) bonds per nm², for the two new faces together.", "The slab's two sides differ, so its energy and stress are their means, and any pair of numbers is in the order of the terminations.", "The slab is bare and stoichiometric. A learned potential (PET-OMat) chose its cut and starting positions, from which r²SCAN relaxed it, with its middle held. A reconstruction may have been missed.", "The values leave out spin–orbit coupling."], "caution": "Some of these results are doubtful; see the notes after them.", "values": {"mean_surface_energy_J_per_m2": 1.14, "ionisation_energy_eV": [2.9, 2.5], "electron_affinity_eV": [1.97, 1.57], "ionisation_energy_hse06_eV": [3.16, 2.65], "electron_affinity_hse06_eV": [1.64, 1.13], "filled_surface_states_above_valence_top_eV": 0.29, "mean_tensile_surface_stress_averaged_over_directions_N_per_m": 1.0, "outer_atoms_move_out_from_slab_middle_A": [{"Ca": -0.06, "O": -0.03}, {"O": -0.07}]}, "structure": {"cell": {"a": 5.575, "b": 7.962, "c": 5.728, "beta": 89.97}, "sites": [["Ca", "1a", 0, 0, 0], ["Ca", "1a", 0.4799, 0, 0.4953], ["Ca", "1b", 0.4967, 0.5, 0.5778], ["Ca", "1b", 0.9656, 0.5, 0.0968], ["Hf", "2c", 0.4896, 0.2503, 0.0442], ["Hf", "2c", 0.989, 0.2503, 0.547], ["O", "1a", 0.5932, 0, 0.0866], ["O", "1a", 0.8892, 0, 0.5868], ["O", "1b", 0.0859, 0.5, 0.5077], ["O", "2c", 0.1902, 0.1968, 0.2475], ["O", "2c", 0.293, 0.1988, 0.7482], ["O", "2c", 0.69, 0.2998, 0.344], ["O", "2c", 0.789, 0.3025, 0.8454]], "relaxed_in": "r²SCAN", "starting_structure": "a calculated one from the Open Quantum Materials Database", "slab": {"atoms": 57, "thickness_A": 23.9, "surface_cell": {"a": 5.57, "b": 5.73, "gamma": 90.0}}}, "ground_state": {"method": "r²SCAN", "program": "dft", "energy_above_hull_meV_per_atom": 68, "magnetic_order": "none"}, "notes_on_the_results": {"notes": ["Those differ slightly, which adds to the error of any difference between the runs, and can by itself fail a check.", "Another cut of this face gives 1.29 J/m².", "The remaining notes are on the crystal's structure and ground state.", "At its size, the gap in r²SCAN is typically 20 to 40% too narrow, by our tests, and can be under half the real one."]}, "run_times": {"this_property": ["The learned potential PET-OMat, first guess at the structure, which DFT may not use (19 atoms): 12 s on 4 vCPUs (AMD EPYC).", "The learned potential PET-OMat, screening and relaxations of candidate slabs, 5 runs (at most 128 atoms): from 2.7 min (1 face) to 13 min (13 faces) on 16 vCPUs (AMD EPYC), summing to 28 min.", "r²SCAN single point, 26 runs: from 15 s (19 atoms, 140 k-points) to 6.2 min (114 atoms, 35 k-points, cell with vacuum) on 16 vCPUs (AMD EPYC), summing to 56 min.", "r²SCAN single point, 7 runs: from 32 s (19 atoms, 150 k-points) to 5.5 min (76 atoms, 16 k-points, cell with vacuum) on 4 vCPUs, summing to 20 min.", "r²SCAN relaxation in a fixed cell (38 atoms, 16 k-points, cell with vacuum, 7 steps): 4.7 min on 4 vCPUs (Intel Xeon Platinum 8124M).", "r²SCAN relaxation in a fixed cell, 3 runs (cell with vacuum): from 73 s (76 atoms, 9 k-points, 10 steps) to 3.0 min (114 atoms, 9 k-points, 8 steps) on 16 vCPUs, summing to 5.5 min.", "r²SCAN single point with band energies, 2 runs (cell with vacuum): 2.6 min (57 atoms, 30 k-points, bands at 38 k-points) and 6.0 min (114 atoms, 16 k-points, bands at 20 k-points) on 16 vCPUs (AMD EPYC).", "r²SCAN single point with band energies, 2 runs (19 atoms, bands at 1 k-point): 23 s (64 k-points) and 27 s (84 k-points) on 4 vCPUs (AMD EPYC).", "HSE06 single point (19 atoms, 64 k-points): 50 s on 16 vCPUs (AMD EPYC).", "HSE06 single point, 2 runs (9 k-points, cell with vacuum): 82 s (38 atoms) and 9.1 min (76 atoms) on 16 vCPUs (AMD EPYC).", "r²SCAN single point, 2 runs (95 atoms, cell with vacuum): 7.6 min (16 k-points) and 18 min (49 k-points) on 16 vCPUs (AMD EPYC).", "Together these used 38 vCPU-hours.", "These runs were for 10 cuts of its faces together."]}}